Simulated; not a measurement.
{"formula": "Ba4P2O", "space_group": "Cmce", "property": "Seebeck coefficient against doping and temperature", "of": {"carriers": "electrons"}, "method": {"name": "Boltzmann equation at a constant relaxation time, on HSE06's bands with spin–orbit coupling, as our own script fitted them to its levels and r²SCAN's", "program": "The DFT code and BoltzTraP2 26.3.1", "known_error": "In our only tests with gaps over 1 eV in r²SCAN, on three oxides and TiCoSb, whose gaps reach 2.2 eV, it fell short of all 14 measured coefficients, typically by a third. Our checks add no k-points between the lines that a note describes, so a value can occasionally be off by several times what they show, above all where many bands cross near an edge, as in a supercell."}, "notes": ["Each mass is that of one parabolic band with as many electrons and the same conductivity or Seebeck coefficient.", "The values without an axis are for grains of all orientations side by side.", "While one sign of carrier conducts, the coefficient depends on how the relaxation time changes with energy, and not on its length. The second set of values has scattering in proportion to the density of states, which in doped crystals missed measurements by more, nearly always falling short, and sometimes had the wrong sign.", "Doping only moves the Fermi level in the static crystal's bands, which is crude at 10²¹ per cm³. Phonon drag and polarons are left out, and whether the crystal can be so doped or so heated isn't calculated.", "The remaining notes are on the crystal's structure and ground state.", "The gap in r²SCAN+rVV10 is typically 20 to 30% too narrow, by our tests."], "caution": "Some of these results are doubtful; see the notes after them.", "values": {"net_doping_per_cm3": [1e+18, 1e+19, 1e+20, 1e+21], "seebeck_coefficient_microvolt_per_K": {"300 K": [-417, -224, -73, -26], "600 K": [-505, -309, -132, -51], "900 K": [-560, -364, -179, -76]}, "seebeck_coefficient_with_scattering_by_density_of_states_microvolt_per_K": {"300 K": [-372, -183, -43, 9], "600 K": [-455, -260, -85, 17], "900 K": [-502, -305, -119, 12]}, "seebeck_coefficient_by_axis_microvolt_per_K": {"a": {"300 K": [-414, -221, -70, -17], "600 K": [-500, -304, -127, -37], "900 K": [-554, -356, -172, -62]}, "b": {"300 K": [-429, -236, -83, -37], "600 K": [-520, -324, -144, -65], "900 K": [-574, -376, -188, -93]}, "c": {"300 K": [-417, -225, -73, -31], "600 K": [-506, -310, -133, -58], "900 K": [-564, -367, -184, -83]}}, "conductivity_over_relaxation_time_1e18_per_ohm_m_s": {"300 K": [0.062, 0.61, 5.6, 30], "600 K": [0.057, 0.56, 5.2, 30], "900 K": [0.052, 0.51, 4.8, 30]}, "conductivity_over_relaxation_time_by_axis_1e18_per_ohm_m_s": {"a": {"300 K": [0.085, 0.84, 7.4, 35], "600 K": [0.076, 0.76, 6.8, 34], "900 K": [0.067, 0.67, 6.1, 33]}, "b": {"300 K": [0.017, 0.17, 1.8, 8.0], "600 K": [0.018, 0.18, 1.8, 10], "900 K": [0.017, 0.17, 1.7, 11]}, "c": {"300 K": [0.082, 0.82, 7.5, 47], "600 K": [0.077, 0.76, 7.1, 47], "900 K": [0.07, 0.7, 6.5, 45]}}, "undoped_seebeck_coefficient_microvolt_per_K": {"900 K": -509}, "undoped_seebeck_coefficient_with_scattering_by_density_of_states_microvolt_per_K": {"900 K": -863}, "undoped_seebeck_coefficient_by_axis_microvolt_per_K": {"a": {"900 K": -571}, "b": {"900 K": -122}, "c": {"900 K": -577}}, "undoped_conductivity_over_relaxation_time_1e18_per_ohm_m_s": {"900 K": 0.00045}, "undoped_conductivity_over_relaxation_time_by_axis_1e18_per_ohm_m_s": {"a": {"900 K": 0.00056}, "b": {"900 K": 0.00019}, "c": {"900 K": 0.00059}}, "undoped_carriers_of_each_sign_per_cm3": {"900 K": 6800000000000000.0}, "fermi_level_above_the_conduction_band_bottom_eV": {"300 K": [-0.06, 0.01, 0.13, 0.48], "600 K": [-0.18, -0.05, 0.11, 0.47], "900 K": [-0.32, -0.14, 0.08, 0.44]}, "conductivity_mass_in_electron_masses": {"300 K": [0.46, 0.46, 0.51, 0.93], "600 K": [0.49, 0.5, 0.54, 0.93], "900 K": [0.55, 0.55, 0.59, 0.95]}, "seebeck_mass_in_electron_masses": {"300 K": [0.55, 0.55, 0.54, 0.87], "600 K": [0.55, 0.55, 0.55, 0.86], "900 K": [0.56, 0.56, 0.57, 0.88]}, "highest_power_factor_over_relaxation_time_1e10_W_per_m_K2_s": {"300 K": 3.6, "600 K": 9.1, "900 K": 17}, "doping_at_that_power_factor_per_cm3": {"300 K": 3e+19, "600 K": 8e+19, "900 K": 1e+21}, "seebeck_coefficient_at_that_power_factor_microvolt_per_K": {"300 K": -141, "600 K": -147, "900 K": -76}, "with_a_coefficient_of_at_least_100_microvolt_per_K": {"highest_power_factor_over_relaxation_time_1e10_W_per_m_K2_s": {"900 K": 16}, "doping_at_that_power_factor_per_cm3": {"900 K": 2e+20}, "seebeck_coefficient_at_that_power_factor_microvolt_per_K": {"900 K": -141}}, "gap_of_these_bands_eV": 1.58}, "structure": {"cell": {"a": 7.13, "b": 16.552, "c": 7.447}, "sites": [["Ba", "8e", 0.25, 0.0178, 0.25], ["Ba", "8f", 0, 0.1763, 0.9414], ["P", "8f", 0, 0.1351, 0.5214], ["O", "4a", 0, 0, 0]], "relaxed_in": "r²SCAN+rVV10", "starting_structure": "a calculated one from the Materials Project"}, "ground_state": {"method": "r²SCAN+rVV10", "program": "dft", "energy_above_hull_meV_per_atom": 0, "magnetic_order": "none"}, "notes_on_the_results": {"notes": ["The bands are r²SCAN's, corrected by a fit to HSE06's own levels at 36 k-points. Near the edges the fit misses a point that is left out of it by about 7 meV, on average.", "The bands have a gap of 1.58 eV, against a gap of 1.24 eV in r²SCAN with spin–orbit coupling.", "Within 0.3 eV of their bottom, the conduction bands have minima at the zone-boundary point k = (0, 1, 0) (one valley). Here k is in the reciprocal axes of the conventional cell. Valleys with a barrier of under 15 meV between them count as one. Where two bands cross, the interpolation can make the crossing look like a valley.", "The sums count the calculated bands' states within 1.2 eV of the band edges, with BoltzTraP2's limit on the Fermi function's argument (fd._FD_XMAX) set to 60. For the second set, our script finds the mean squared velocity at each energy in bins of 0.005 meV, on up to eight randomly shifted k-meshes.", "BoltzTraP2 interpolated the bands from 303 k-points that symmetry leaves distinct, and misses further points near the edges by about 2 meV. The crystal's lattice planes lie up to 8.3 Å apart, so each k-point near a band edge was put on a line of 16 across the zone, at right angles to those planes. As a check, the sums were repeated with lines of half as many, and with a Fourier series that is smoother from one line to the next, each time with other random shifts. That changes the given tables of Seebeck coefficients and conductivities by 5% or less, with a coefficient's size taken as at least 86 μV/K and at most 500.", "The undoped values hang on the gap, and the coefficient above all on the assumption that electrons and holes have the same relaxation time. At 900 K they hold only for a perfect crystal, since a real one's defects can outnumber so few carriers. At 300 and 600 K so few carriers cross the gap that they aren't given.", "The highest power factor is sought among the dopings of 10¹⁷ to 10²¹ per cm³ that give the coefficient the carriers' own sign, and leave the Fermi level within 0.5 eV of the gap. At 900 K it is still rising at one of those limits. At 900 K its coefficient is under 100 μV/K in size, so the carriers' own conduction of heat would leave a poor thermoelectric."]}, "run_times": {"this_property": ["r²SCAN single point, 2 runs (14 atoms): 9 s (24 k-points) and 15 s (96 k-points) on 4 vCPUs (AMD EPYC).", "r²SCAN single point with band energies (14 atoms, 24 k-points, bands at 51 k-points): 11 s on 16 vCPUs (AMD EPYC).", "r²SCAN single point with band energies (14 atoms, 24 k-points, bands at 11 k-points): 11 s on 4 vCPUs (AMD EPYC).", "r²SCAN+SOC single point with band energies, 6 runs (14 atoms, 24 k-points): from 12 s (bands at 6 k-points) to 2.7 min (bands at 96 k-points) on 16 vCPUs, summing to 5.8 min.", "Gaussian-process model of a hybrid's correction to the bands, 3 runs: 2 s each on 4 vCPUs (AMD EPYC), summing to 6 s.", "HSE06+SOC single point with band energies, 2 runs (14 atoms, 15 k-points, light settings): 1.8 min (bands at 12 k-points) and 2.8 min (bands at 18 k-points) on 32 vCPUs (AMD EPYC).", "BoltzTraP2, band interpolation and Boltzmann transport, 3 runs (14 atoms, 16 bands): from 12 s to 13 s (both of those: 303 irreducible k-points) on 4 vCPUs (AMD EPYC), summing to 38 s.", "BoltzTraP2, band interpolation and search for valleys (14 atoms, 16 bands, 117 irreducible k-points): 3 s on 4 vCPUs (AMD EPYC).", "Together these used 4.1 vCPU-hours."]}}